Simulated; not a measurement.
{"formula": "NiUO4", "space_group": "Imma", "property": "lattice thermal conductivity", "of": {"temperature_K": 600}, "method": {"name": "the phonons' Boltzmann equation with three-phonon, four-phonon and isotope scattering but none by spins, and wave-like tunnelling between branches, on forces from r²SCAN+U", "program": "The DFT code, phono3py 4.13 and FourPhonon 1.3, with our own scripts for the force constants"}, "notes": ["The crystal is taken as perfectly ordered, and any mixing of its elements on one kind of site, as in a solid solution, would usually lower the conductivity, and greatly if their masses differ widely.", "The conductivity is a mean over directions, for the perfect lattice as it is at 0 K, whether or not that survives to this temperature.", "The force constants were fitted to the forces in 58 randomly displaced supercells, with Born charges found by perturbation theory with PBEsol+U, on the crystal as relaxed in that, with a U of 6.2 eV on Ni.", "The strongest bonds set the cubic forces' share, which says little of a loosely held atom.", "The carriers' medians are weighted by the heat that each mode carries, and that of the free path needn't be the product of the other two. These medians follow whichever modes still carry the heat, so more scattering can raise them.", "Branches are counted from the lowest at each wavevector.", "The phonons' mesh has 686 wavevectors, and a listed mode's share of the heat is that of all its equivalent wavevectors together. The modes nearest Γ also stand for the longer waves that the mesh misses, so their shares, and those of the lowest frequencies, depend on the mesh.", "Tunnelling between branches is in the conductivity, and is left out of the shares of the heat and of the medians.", "The heat capacity and the diffusivity too are the vibrations' alone.", "Wavevectors q are in the reciprocal axes of the conventional cell.", "The vibrations are calculated without spin–orbit coupling, which can shift them with such heavy atoms.", "The remaining notes are on the crystal's structure and ground state.", "In our tests on oxides of divalent Mn or Ni, the gap in r²SCAN with a U was mostly too narrow, by up to 1.8 eV.", "With spin–orbit coupling a gap in r²SCAN+U is usually too narrow, so it needn't be nearer the real one than the gap without.", "r²SCAN+U can choose the wrong magnetic order, or give one to a crystal that really has none."], "caution": "Some of these results are doubtful; see the notes after them.", "structure": {"cell": {"a": 6.489, "b": 6.899, "c": 6.498}, "sites": [["Ni", "4a", 0, 0, 0], ["U", "4e", 0, 0.25, 0.4663], ["O", "8h", 0, 0.0245, 0.6951], ["O", "8i", 0.1975, 0.25, 0.0308]], "relaxed_in": "r²SCAN+U (U = 2.4 eV on Ni and 1 eV on uranium)", "starting_structure": "a calculated one from the Open Quantum Materials Database"}, "values": {"conductivity_W_per_m_K": 3.5, "conductivity_by_axis_W_per_m_K": {"a": 3.9, "b": 3.6, "c": 2.9}, "isotopically_pure_conductivity_W_per_m_K": 3.5, "conductivity_in_100_nm_grains_W_per_m_K": 3.0, "conductivity_by_axis_within_one_100_nm_grain_W_per_m_K": {"a": 3.5, "b": 3.1, "c": 2.4}, "frequency_below_which_heat_is_carried_in_100_nm_grains_cm-1": {"50%": 84, "90%": 431}, "percent_of_heat_by_the_lowest_three_branches_in_100_nm_grains": 56, "lattice_thermal_diffusivity_mm2_per_s": 1.1, "isochoric_heat_capacity_MJ_per_m3_K": 3.21, "heat_carriers": {"median_free_path_nm": 7.9, "median_speed_km_per_s": 2.7, "median_lifetime_ps": 2.9, "percent_of_heat_capacity_that_carries_half_the_heat": 1.9}, "frequency_below_which_heat_is_carried_cm-1": {"50%": 72, "90%": 416}, "percent_of_heat_by_frequency_cm-1": {"0 to 100": 67, "100 to 200": 15, "200 to 300": 5, "300 to 400": 2, "400 to 500": 5, "500 to 600": 1, "over 600": 4}, "percent_of_heat_by_branch": {"1": 25, "2": 24, "3": 15, "4": 7, "5": 8, "6": 1, "7 to 36": 21}, "modes_that_carry_the_most_heat": [{"branch": 2, "at": "q = (0, 1/7, 0)", "equivalent_wavevectors": 2, "frequency_cm-1": 19, "speed_km_per_s": 2.7, "lifetime_ps": 86, "percent_of_heat": 3.1}, {"branch": 2, "at": "q = (0, 0, 1/7)", "equivalent_wavevectors": 2, "frequency_cm-1": 20, "speed_km_per_s": 2.7, "lifetime_ps": 67, "percent_of_heat": 2.6}, {"branch": 1, "at": "q = (1/7, 1/7, 0)", "equivalent_wavevectors": 4, "frequency_cm-1": 23, "speed_km_per_s": 2.4, "lifetime_ps": 48, "percent_of_heat": 2.4}, {"branch": 2, "at": "q = (1/7, 1/7, 0)", "equivalent_wavevectors": 4, "frequency_cm-1": 38, "speed_km_per_s": 3.5, "lifetime_ps": 16, "percent_of_heat": 1.8}, {"branch": 3, "at": "q = (1/7, 0, 1/7)", "equivalent_wavevectors": 4, "frequency_cm-1": 46, "speed_km_per_s": 4.8, "lifetime_ps": 7.3, "percent_of_heat": 1.6}, {"branch": 1, "at": "q = (1/7, 1/7, 1/7)", "equivalent_wavevectors": 8, "frequency_cm-1": 37, "speed_km_per_s": 3.0, "lifetime_ps": 11, "percent_of_heat": 1.6}, {"branch": 1, "at": "q = (1/7, 0, 0)", "equivalent_wavevectors": 2, "frequency_cm-1": 13, "speed_km_per_s": 1.8, "lifetime_ps": 85, "percent_of_heat": 1.5}, {"branch": 1, "at": "q = (0, 0, 1/7)", "equivalent_wavevectors": 2, "frequency_cm-1": 13, "speed_km_per_s": 1.8, "lifetime_ps": 84, "percent_of_heat": 1.4}], "heat_capacity_weighted_anharmonic_linewidth_percent_of_frequency": 7.1, "cubic_forces_at_classical_thermal_displacements_percent_of_harmonic": 19, "four_phonon_percent_of_heat_carrying_phonons_scattering": 13, "tunnelling_percent_of_conductivity": 17}, "ground_state": {"method": "r²SCAN+U", "program": "dft", "energy_above_hull_meV_per_atom": 10, "magnetic_order": "antiferromagnetic"}, "notes_on_the_results": {"notes": ["The forces are those of the antiferromagnetic state that was calculated, at 0 K. Its spins then have less symmetry than the crystal, so the fit averages the force constants over their domains, and misses the harmonic forces by 0.7%. Heat that the spins carry is left out, and so is their scattering of phonons. That scattering would lower the lattice's part, above all where the spins are disordered. In our test at 300 K, MnF₂, MnO and MnTe, and NiO and Fe₂O₃ with a U, came out at 0.7 to 1.4 times their measured conductivities, but Cr₂O₃ at 3.4 times.", "The conductivity would be 13% higher without four-phonon scattering, and unchanged in the relaxation-time approximation.", "Our own correction for the longest sound waves, which phono3py's mesh samples poorly, gives 8% of the conductivity.", "The grains' walls are taken to scatter every phonon. The conductivity in grains includes 0.59 W/(m K) of tunnelling, which was calculated again with the walls' scattering added to the modes' widths. The values by axis within one grain include tunnelling.", "Tunnelling isn't calculated again for the mean values without four-phonon scattering and with one isotope of each element, but is held at 0.59 W/(m K).", "By the fitted force constants, the lowest optical mode at Γ is 61 cm⁻¹, moving the atoms mostly along c, with 88% of its kinetic energy on U and 12% on O; and the lowest mode of the waves that double the cell, at q = (1/2, 1/2, 0), is 64 cm⁻¹, moving the atoms mostly along c, with 83% of its kinetic energy on U. A mode can be low because its atoms are heavy, so these shares needn't show which atom is held most loosely.", "At 600 K its phonons are strongly damped. Heat then also shifts their frequencies, which is left out, and can change the value by a third or more.", "A separate calculation of its harmonic spectrum, by frozen waves, found no imaginary mode at its own wavevectors."], "on_the_method": {"known_error": "In our test of r²SCAN near 300 K on 7 crystals with such strongly damped phonons, it was typically a factor of 1.4 from the measured value, and mostly too low. None of those was a metal or a magnet, or held hydrogen."}}, "run_times": {"this_property": ["Drawing of randomly displaced supercells: 3 s on 4 vCPUs (Intel Xeon).", "r²SCAN+U single point, 62 runs (spin-polarised): from 1.7 min (72 atoms, 4 k-points) to 11 min (120 atoms, 6 k-points) on 16 vCPUs, summing to 5.9 h.", "PBEsol+U single point (24 atoms, 32 k-points, spin-polarised): 57 s on 4 vCPUs (AMD EPYC).", "PBEsol+U single point (24 atoms, 128 k-points, spin-polarised): 76 s on 16 vCPUs (AMD EPYC).", "PBEsol+U relaxation (24 atoms, 32 k-points, spin-polarised, 9 steps): 2.0 min on 16 vCPUs (Intel Xeon).", "PBEsol+U single point with band energies, 3 runs (24 atoms, 128 k-points, spin-polarised): from 49 s (bands at 11 k-points) to 79 s (bands at 34 k-points) on 16 vCPUs (AMD EPYC), summing to 3.0 min.", "PBEsol+U DFPT permittivity and Born charges with their ground state (24 atoms, 63 k-points, 128-point k-mesh for the field's response in a reduced basis, spin-polarised): 6.4 min on 16 vCPUs (AMD EPYC).", "phono3py and FourPhonon, phonon Boltzmann transport with three-phonon scattering and randomly sampled four-phonon processes, after a fit of force constants to given forces (12 atoms, 686 three-phonon q-points): 3.4 min on 16 vCPUs (AMD EPYC).", "Together these used 99 vCPU-hours."]}}